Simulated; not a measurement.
{"formula": "Ca3La3Pt4", "space_group": "Amm2", "property": "plasma frequency and Fermi velocity", "method": {"name": "r²SCAN", "program": "The DFT code and BoltzTraP2 26.3.1", "known_error": "In our tests on 28 metals, its plasma frequencies missed the measured ones by 13% in the median and were mostly too high, most of all in the magnets Fe and FeSn, at 1.7 and 2.6 times the measured."}, "notes": ["BoltzTraP2 interpolated the bands from 342 irreducible k-points. The sums over the Fermi surface are at 300 K, without spin–orbit coupling. The plasma frequency is Drude's, unscreened. All electrons are taken to have one mean free path λ, which isn't calculated. Correlations that make electrons heavier are left out."], "structure": {"cell": {"a": 4.107, "b": 11.192, "c": 11.396}, "sites": [["Ca", "2a", 0, 0, 0], ["Ca", "4e", 0.5, 0.2435, 0.0879], ["La", "2a", 0, 0, 0.6852], ["La", "4d", 0, 0.159, 0.3395], ["Pt", "2b", 0.5, 0, 0.2064], ["Pt", "2b", 0.5, 0, 0.4823], ["Pt", "4e", 0.5, 0.1399, 0.835]], "relaxed_in": "r²SCAN", "starting_structure": "a calculated one from the Alexandria database"}, "values": {"plasma_frequency_eV": 2.32, "rms_fermi_velocity_1e5_m_per_s": 2.66, "resistivity_times_mean_free_path_1e-16_ohm_m2": 26.4, "lowest_plasma_frequency_eV": 2.03, "highest_plasma_frequency_eV": 2.6, "resistivity_times_mean_free_path_along_best_axis_1e-16_ohm_m2": 21.6, "resistivity_times_mean_free_path_along_worst_axis_1e-16_ohm_m2": 31.0}, "ground_state": {"method": "r²SCAN", "program": "dft", "energy_above_hull_meV_per_atom": 34, "magnetic_order": "none"}, "notes_on_the_results": {"notes": ["The plasma frequency is 2.60 eV along a, 2.29 along b and 2.03 along c, with a root mean square of 2.32. On their own k-mesh, these sums have 0.76 states per eV and atom at the Fermi level.", "The resistivity times λ is 21.6 × 10⁻¹⁶ Ω m² along a, 28.4 along b and 31.0 along c, with a harmonic mean of 26.4."]}, "run_times": {"this_property": ["r²SCAN single point with band energies, 5 runs (10 atoms, 180 k-points): from 17 s (bands at 60 k-points) to 38 s (bands at 320 k-points) on 16 vCPUs (AMD EPYC), summing to 2.4 min.", "BoltzTraP2, band interpolation and Boltzmann transport, 3 runs (10 atoms): from 3 s (7 bands, 60 irreducible k-points) to 4 s (6 bands, 342 irreducible k-points) on 4 vCPUs (AMD EPYC), summing to 11 s.", "Together these used 40 vCPU-minutes."]}}